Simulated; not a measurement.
{"step": "SiCl4* → SiCl3* + Cl*", "covered_by": "dmap*, 3 in the cell, or 1.9 a nm²", "abbreviations": {"dmap": "1-dimethylamino-2-propoxide, C5H12NO"}, "face": "NiSi(111)", "about": "Part of a network of reactions for the thermal atomic layer deposition of NiSi on itself. The slab was cut from the crystal at rev-vdW-DF2's lattice (a = 5.156, b = 3.364, c = 5.600 Å), and is 8.2 Å thick, with its lowest 57% of atoms held and Ni and Si outermost. In rev-vdW-DF2 it had the lowest surface energy, by only 1 to 3%, of 39 endings of 9 low-index faces that aren't polar, each in its smallest cell, at chemical potentials midway between those of the film's equilibria with its two neighbouring solids. In rev-vdW-DF2's tests of this slab with Cl, CO and an adatom, a finer k-mesh than the energies' moved an energy of adsorption by up to 0.01 eV (0.8%), a wider cell (where the site was the same) by 0.009 eV (0.7%), and more held layers by 0.03 eV (2.3%), where the percentages are of those energies' mean size.", "method": "Plane-wave PAW DFT in our DFT code. rev-vdW-DF2 made the structures and vibrations, from starts that learned potentials proposed, and r²SCAN+rVV10, optB88-vdW and RPBE are single points on those structures. optB88-vdW is close kin to rev-vdW-DF2, so their agreement shows little. RPBE has no dispersion, so it binds large fragments too weakly, to the slab and to each other. A star marks what is adsorbed. Energies are electronic, with no zero-point energy unless they say so. PET-MAD ran with D3 dispersion. The slab is Ni56Si64, with its lowest 68 atoms held, in a cell of 1.54 nm² by 27.5 Å, with a dipole correction. Its k-mesh is 2×2 shifted for structures and 3×3 shifted for energies, which are extrapolated from a Gaussian smearing of 0.2 eV. Each energy had a search for lower electronic states. rev-vdW-DF2's also tested for a magnet, and the other methods have spin only where it found one. In a bond or a structure the slab's atoms are marked (s) and the layer's (l), and z is from the slab's highest atom under the layer alone. Atoms count as bonded within 1.22 times the sum of their covalent radii plus 0.1 Å, and hollows of different stacking aren't told apart. Wavenumbers are with the slab held still, so by the reduced mass the stretch of a bond to one of its atoms is too low, by up to about half where that atom is much the lighter. The layer is held still too, so the stretch of a heavy atom's bond to one of its light atoms can be several times too low. The layer's copies are spectators, and whatever the equation names is added to them. Every structure has that same count, which stay whole on the slab but are arranged anew, and its energy is taken against the layer alone, as its own search arranged it, which needn't be the lowest way. What is added can squeeze the spectators into the rest of a small cell, which can cost more than on a wide face at this coverage. Only a metal atom that is added, bare or in a complex, may bond to spectators, and not if one of its ligands is their like. Any other bond to one counts as another species, and so as another step. Whether such a layer would form, or last at a process's temperature, isn't tested here. Each reactant and product is at its lowest found, in a cell of its own with the whole layer. But SiCl4* was sought by landing the free molecule, so a lower form may lie behind a barrier. A path may pass through such a form, and the values still count from the given one.", "the_layer_alone_in_rev-vdW-DF2": {"copies_by_their_bonds": {"N to 1 Si; O to 1 Si": 3}}, "search": "The learned potential PET-MAD began 18 scans and 40 guesses with the bonds half made, tried tops in 112 further arrangements of the spectators, and refined the lowest. DFT tried 1 of its lowest paths, and a lower one may exist. Moves between sites, of the spectators too, are taken to be faster than the step.", "known_errors": ["Against 15 barriers of small molecules on Ru, Rh, Ir and NiAl, derived from measurements (three are those of functionals that match molecular beams, one of them RPBE), the mean absolute error was 0.41 eV (46% of the mean size) in rev-vdW-DF2, 0.50 (55%) in r²SCAN+rVV10, 0.35 (39%) in optB88-vdW and 0.16 (18%) in RPBE. On average rev-vdW-DF2 put the 7 from the gas 0.56 eV (77%) too low, the 5 splittings on the surface 0.29 eV (31%) too low and the 3 recombinations 0.28 eV (22%) too high. In rev-vdW-DF2, 29 differences between them of over 0.2 eV (0.87 on average) were 58% off, and 86% had the right sign. So rev-vdW-DF2 missed our pass mark (0.2 eV and 25%, with differences under 50% off and 85% right in sign). RPBE met it. Trends between faces are barely tested. No measured case had a halogen, a precursor or a large ligand, or was on Mo or a silicide.", "That check is of clean faces. Among spectators only two values were checked, water's binding among O on Ru and CO's barrier to burning among O on Rh (with 0.44 of a layer, against the measured 0.5), and the mean absolute error was 0.18 eV (20% of the mean size) in rev-vdW-DF2, 0.33 (37%) in r²SCAN+rVV10, 0.18 (21%) in optB88-vdW and 0.27 (30%) in RPBE. These are too few for a pass.", "A lower arrangement may exist. A fragment that is no step's reactant has seldom had such a start.", "Of 161 random states and tops on covered faces, a search twice as long from another seed found one lower by over 0.1 eV for 29 (18%), by 1.12 eV at most, and only a higher one for 25. It found one for 1 of the 2 that had none.", "In 14 random cases with no spin in the narrower cells, VASP's r²SCAN+rVV10 gave the saddles' heights over their two ends within 0.008 eV of this program's on average (1.0% of their mean size), and 0.04 eV at worst."], "outcome": "The top is a saddle that was converged on DFT's forces, with a negative curvature along its mode. DFT relaxations from its two sides gave the structures before and after it. Those could stop at 0.05 eV/Å, so either may be a shelf and no true minimum. It's the highest point of a path of several stages, not all of which DFT followed. The reactants are still whole on both sides of this saddle, so it only changes how they're bound. A further search went on from there towards the products, and its top lies 0.98 eV lower in rev-vdW-DF2.", "top_above_the_reactants_eV": {"covered": {"rev-vdW-DF2": 0.38, "r²SCAN+rVV10": 0.28, "optB88-vdW": 0.38, "RPBE": 1.4, "range": "1.12 eV, 184% of their mean size (0.10 eV without RPBE)"}, "clean": {"rev-vdW-DF2": 0.52, "r²SCAN+rVV10": 0.6, "optB88-vdW": 0.55, "RPBE": 0.81}}, "top_above_the_free_molecule_eV": {"covered": {"rev-vdW-DF2": -0.07, "r²SCAN+rVV10": -0.18, "optB88-vdW": -0.26, "RPBE": 1.76, "range": "2.02 eV, 356% of their mean size (0.19 eV without RPBE)", "signs": "differ, but only by RPBE's"}, "clean": {"rev-vdW-DF2": 0.11, "r²SCAN+rVV10": 0.17, "optB88-vdW": 0.03, "RPBE": 1.05}}, "rise_of_the_top_from_the_clean_face_eV": {"rev-vdW-DF2": -0.18, "r²SCAN+rVV10": -0.35, "optB88-vdW": -0.29, "RPBE": 0.71, "range": "1.06 eV, 277% of their mean size (0.17 eV without RPBE)", "signs": "differ, but only by RPBE's"}, "rates": {"about": "By transition-state theory, at kT/h over the highest in free energy of the top and the two sides, with no tunnelling, diffusion or count of equivalent paths. Where two fragments meet, a constant is per site, and is to be multiplied by both coverages. The adsorbate's atoms vibrate harmonically on a rigid slab, with imaginary modes and those under 50 cm⁻¹ raised to that, which understates the entropy of what is loosely bound. They leave out the layer's own vibrations and the entropy of its arrangements. The products apart have no energy here, so no rise to them is counted.", "°C": [200, 300, 400], "forward": {"rev-vdW-DF2_zero_point_change_to_the_top_eV": -0.02, "rev-vdW-DF2_prefactor_over_the_top_at_300_°C_per_s": "1.4e+12", "log10_rate_constant_per_s": {"rev-vdW-DF2": [8.2, 8.9, 9.4], "r²SCAN+rVV10": [9.4, 9.9, 10.2], "optB88-vdW": [8.3, 9.0, 9.5], "RPBE": [-2.7, -0.1, 1.8], "range": [12.1, 10.0, 8.4], "range_without_RPBE": [1.2, 1.0, 0.8]}}, "from_the_gas": {"about": "Of an ideal gas that is trapped at every collision, and then either leaves or takes this step, on 15 sites a nm². It assumes a free way to where the path begins, which may be a ready hole in the layer, so the real chance may be orders of magnitude lower.", "collisions_per_site_and_s_at_10_Pa": [6200.0, 5600.0, 5200.0], "log10_chance_per_collision_if_the_way_in_is_free": {"rev-vdW-DF2": [-3.4, -3.3, -3.2], "r²SCAN+rVV10": [-2.2, -2.3, -2.4], "optB88-vdW": [-1.4, -1.7, -1.8], "RPBE": [-22.8, -19.4, -16.9], "range": [21.4, 17.7, 15.1], "range_without_RPBE": [2.0, 1.6, 1.4]}}}, "in_rev-vdW-DF2": {"apart": {"SiCl4*": "it lies clear of the slab", "Cl*": "Cl to 1 Si"}, "along_the_path": {"before": {"eV_against_the_top_on_the_structures_mesh": -0.14, "parting_Si2–Cl3_Å": 2.05, "bonded": "it lies clear of the slab"}, "top": {"eV_against_the_top_on_the_structures_mesh": 0.0, "parting_Si2–Cl3_Å": 2.1, "bonded": "no bond to the slab"}, "after": {"eV_against_the_top_on_the_structures_mesh": -1.05, "parting_Si2–Cl3_Å": 2.11, "bonded": "Si to 1 Si; Cl to 1 Ni"}}, "at_the_top": {"bonds_to_the_slab_Å": "none, and the nearest contact is 3.26 Å", "own_bonds_Å": {"Cl1–Si2": 2.06, "Si2–Cl3": 2.1, "Si2–Cl4": 2.07, "Si2–Cl5": 2.05}, "bader_charge_e": -0.26, "bader_charges_e": {"Cl1": -0.75, "Si2": 2.71, "Cl3": -0.74, "Cl4": -0.74, "Cl5": -0.74}, "work_function_eV": {"the_layer_alone": 2.56, "with_it": 3.18}, "wavenumbers_cm-1": "96i 34 39 61 73 94 104 135 140 209 212 343 454 551 566", "to_the_nearest_spectators_Å": ["Cl1–H(l) 2.94", "Cl5–C(l) 3.15", "Cl5–O(l) 3.23"], "structure_Å": "Cl1 0.00 0.00 3.02; Si2 -2.01 -0.37 3.31; Cl3 -2.17 -0.06 5.38; Cl4 -2.64 -2.34 3.23; Cl5 -3.25 1.10 2.61; H(l) 2.76 0.56 2.17; C(l) -3.34 4.25 2.60; O(l) -5.23 -1.13 1.35"}}, "notes": ["Some of the clean face's values are from a cell of another width.", "In RPBE the reactant lies above the free molecule at this structure, so barriers and rates from that state mean little there."], "run_times": ["a search for a fragment's layers with the learned potential PET-MAD (272 atoms): 9,160 s on 16 vCPUs (AMD EPYC).", "anneals by molecular dynamics, and relaxations with a learned potential, and not DFT (177 atoms): 153 s on one shared H100.", "relaxations with a learned potential, and not DFT (177 atoms): 2 s on one shared H100.", "rev-vdW-DF2 relaxation of a slab in our DFT code, 4 runs (177 atoms): 172 to 348 s each on 16 vCPUs (AMD EPYC).", "rev-vdW-DF2 single point on a slab in our DFT code, with a search for lower electronic states, 4 runs (177 to 182 atoms): 72 to 1,631 s each on 16 vCPUs (AMD EPYC, Intel Xeon).", "a search for a fragment's poses with the learned potential PET-MAD (125 atoms): 670 s on 16 vCPUs (AMD EPYC).", "a search for a step's saddles with the learned potential PET-MAD, 3 runs (125 to 182 atoms): 1,532 to 3,620 s each on 16 vCPUs (AMD EPYC, Intel Xeon).", "a search for a fragment's poses among spectators with the learned potential PET-MAD (182 atoms): 799 s on 16 vCPUs (Intel Xeon).", "rev-vdW-DF2 search for a saddle and its ends in our DFT code, with the learned potential PET-MAD choosing the steps, 2 runs (182 atoms): 1,205 to 1,779 s each on 16 vCPUs (AMD EPYC).", "r²SCAN+rVV10 single point on a slab in our DFT code, with a search for lower electronic states, 2 runs (177 to 182 atoms): 310 to 1,168 s each on 16 vCPUs (AMD EPYC, Intel Xeon).", "optB88-vdW single point on a slab in our DFT code, with a search for lower electronic states, 2 runs (177 to 182 atoms): 128 to 367 s each on 16 vCPUs (Intel Xeon).", "RPBE single point on a slab in our DFT code, with a search for lower electronic states, 2 runs (177 to 182 atoms): 108 to 123 s each on 16 vCPUs (Intel Xeon).", "rev-vdW-DF2 force constants of an adsorbate by finite differences in our DFT code (182 atoms): 2,077 s on 16 vCPUs (Intel Xeon)."]}